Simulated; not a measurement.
{"formula": "Ba5Au2Zn", "space_group": "I4/mcm", "property": "orbital make-up of the electronic states", "method": {"name": "r²SCAN, with Löwdin's projections of the states", "program": "our DFT code", "known_error": "In our tests on 61 crystals, our DFT code and VASP agreed within 0.05 eV on a centre and 1 point on a share nine times in ten, but another choice of orbitals often changes a share by 10 to 60% of itself, and typically moves a centre by 0.1 eV, or by 0.3 for an early metal's d and 0.7 for a metal's p."}, "notes": ["Our DFT code projects the states on free atoms' orbitals, made orthogonal by Löwdin's method, and our own script averages over energy, so counts and shares are approximate.", "A shell's centre is the mean energy of the middle 80% of its filled states, over all its element's atoms, and its marks are the means around their 10% and 90% points. Its count includes its share of the bonds, so a formally empty shell has one too.", "In our tests against measurement (in arXiv:1505.05245 and arXiv:2007.11150), r²SCAN put the d states of Zn and Cd 1.6 to 3.2 eV too high.", "Energies are from the Fermi level, and states are counted down to −12 eV, or −17 for Ba 5p and Zn 3d. A shell may have gaps between its marks, so its centre is a mean and needn't be a level. Weight in a distant band can pull a mark far out, and the centre too.", "Densities of states are of both spins, and are converged to about 5%, except beside narrow peaks and in dips. Those at the Fermi level are averaged over about 0.1 eV, so beside a steep edge they take in its tail.", "The rest of the states lies in shells that aren't named, such as most elements' outer s, or in no orbital, as between the atoms. Most metals' empty p shells aren't projected on, so their neighbours' counts and shares take in part of that weight.", "The empty d shell of Ba is projected on for the shares, and not for the counts.", "The d shell of Ba is wide enough to take in part of the neighbours' states, so its weight at the Fermi level can be too high.", "These states are calculated without spin–orbit coupling, which would split Au 5d and Ba 5p.", "The remaining notes are on the crystal's structure and ground state.", "r²SCAN can give a metal moments that are too large, or that the real one lacks, and can choose the wrong order."], "structure": {"cell": {"a": 8.862, "c": 16.21}, "sites": [["Ba", "4c", 0, 0, 0], ["Ba", "16l", 0.1688, 0.6688, 0.1389], ["Au", "8h", 0.3757, 0.8757, 0], ["Zn", "4a", 0, 0, 0.25]], "relaxed_in": "r²SCAN", "starting_structure": "a calculated one from the Alexandria database"}, "values": {"filled_shells": {"Ba 5p": {"electrons_per_atom": 6.0, "centre_eV": -14.56, "lower_mark_eV": -14.9, "upper_mark_eV": -14.3}, "Au 5d": {"electrons_per_atom": 9.8, "centre_eV": -4.74, "lower_mark_eV": -5.1, "upper_mark_eV": -4.4}, "Zn 3d": {"electrons_per_atom": 10.0, "centre_eV": -7.08, "lower_mark_eV": -7.1, "upper_mark_eV": -7.0}}, "states_at_the_fermi_level_per_eV_per_atom": 0.81, "mean_states_per_eV_per_atom_in_ranges_from_the_fermi_level": {"−1.5 to 0 eV": 0.65, "−0.3 to 0 eV": 0.72, "0 to 0.3 eV": 1.24, "0 to 1.5 eV": 1.42}, "shares_at_the_fermi_level_percent": {"Ba 5d": 76, "Au 5d": 1, "the rest": 23}, "states_at_the_fermi_level_per_eV_per_atom_of_its_element": {"Ba 5d": 0.99, "Au 5d": 0.038, "Zn 3d": 0.004}}, "ground_state": {"method": "r²SCAN", "program": "our DFT code", "energy_above_hull_meV_per_atom": 27, "magnetic_order": "ferromagnetic"}, "notes_on_the_results": {"notes": ["Within 1.5 eV of the Fermi level the density of states, per eV and atom and averaged over about 0.1 eV, is highest (1.83) at +1.20 eV. Within 1.5 eV of the Fermi level it is lowest (0.41) at the lower end of that range."]}, "run_times": {"this_property": ["Our DFT code, r²SCAN single point with density of states, 4 runs (16 atoms, 5×5×5 k-mesh, 9×9×9 k-mesh for the density of states, spin-polarised): 97 s to 4.2 min each on 16 vCPUs, summing to 9.9 min.", "Of these, the runs added for the analysis of the shells (methods run: r²SCAN) used 57 vCPU-minutes.", "Of these, the runs added for the analysis of the Fermi level (methods run: r²SCAN) used 1.7 vCPU-hours.", "A calculation may also rest on runs that weren't added for it."]}}